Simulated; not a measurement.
{"formula": "Co2ZnAl", "space_group": "P4/mmm", "property": "optical response and colour of a metal", "method": {"name": "r²SCAN", "program": "dft", "known_error": "In our tests on 21 metals, its reflectance near 633 nm missed the measured one by 4 percentage points in the median, but by 19 to 28 in copper, TiN and AuAl₂, and in an earlier test by 38 in VN."}, "notes": ["The spectrum is that of independent particles, without local fields or spin–orbit coupling. The free electrons' damping isn't calculated, but taken as 0.1 eV. The transitions between bands are smeared by 0.1 eV, and their lifetimes, which would smooth peaks and dips, are left out.", "A reflectance is a flat surface's at normal incidence, and the colour is that of its mirror reflection in daylight. They and ε are means over polarisations. The film is free-standing and has that mean ε, and the sunlight is AM1.5G. The sphere is far smaller than the wavelength, and a value for a range is a mean over photon energy.", "These are the figures of the magnetic order that is given, and can change much with that order. The plasma energy and colour can be far off if the moments are false.", "The lowest plasmon is taken as the first energy at which ε₁ rises through zero with an ε₂ under 2, or under 5 if that zero is sharp. The strongest peak of energy loss can lie far higher. Over 8 eV ε₁ often grazes zero, so the plasmon can be many eV wide, and another zero could have counted. Its energy hasn't been tested against measurement.", "The remaining notes are on the crystal's structure and ground state.", "r²SCAN puts the magnetic metals Cr, Fe and Co too low in energy beside many of their compounds, so one that has been made can seem unstable, most of all where that element is among its competing phases.", "r²SCAN can give a metal moments that are too large, or that the real one lacks, and can choose the wrong order."], "values": {"unscreened_plasma_energy_of_free_electrons_eV": 4.73, "least_unscreened_plasma_energy_over_polarisations_eV": 4.48, "polarisation_of_plasmon_and_onset": "none, as they are those of the mean ε", "lowest_plasmon_eV": 17.49, "interband_onset_eV": null, "reflectance_percent": {"450 nm": 49, "550 nm": 48, "633 nm": 56, "650 nm": 58}, "permittivity_at_633_nm": {"ε1": -4.1, "ε2": 16}, "interband_ε2": {"0.5 eV": 21, "0.75 eV": 20, "1 eV": 19, "1.25 eV": 21, "1.5 eV": 24, "2 eV": 15, "3 eV": 11, "5 eV": 10}, "plasmonic_quality_−ε1/ε2_at_633_nm": 0.26, "colour_CIELAB": {"L*": 75, "a*": 4, "b*": 0, "C*": 4}, "sunlight_absorbed_by_an_opaque_piece_percent": 45, "daylight_through_a_10_nm_film_percent": 30, "width_of_hyperbolic_range_eV": 0.0, "absorption_of_a_small_sphere_in_water_um2_per_um3": {"400 to 700 nm": 19, "700 to 1350 nm": 5.9}, "mean_interband_ε2_from_800_to_2500_nm": 20}, "structure": {"cell": {"a": 2.834, "c": 5.736}, "sites": [["Co", "2g", 0, 0, 0.2533], ["Zn", "1c", 0.5, 0.5, 0], ["Al", "1d", 0.5, 0.5, 0.5]], "relaxed_in": "r²SCAN", "starting_structure": "a calculated one from the Alexandria database"}, "ground_state": {"method": "r²SCAN", "program": "dft", "energy_above_hull_meV_per_atom": 88, "magnetic_order": "antiferromagnetic"}, "notes_on_the_results": {"notes": ["The free electrons' plasma energy is 4.73 eV (4.9 across c and 4.5 along c). The mean ε₁ first rises through zero at 1.06 eV, but with an ε₂ of 22 that is too damped to count as a plasmon. The lowest zero that is sharp, or has little loss, is the plasmon at 17.49 eV.", "Up to 8 eV, the mean ε₂ of the transitions between bands has local peaks of 25 at 1.6 eV and 14 at 5.2 eV. It is already over 1 at 0.3 eV, the lowest energy that is looked at, so no onset is given. A clear window, in which it stays under 1 just above the plasmon, is looked for only where the plasmon lies under 5 eV.", "At 633 nm, depending on the polarisation, it reflects 57% across c and 54% along c, a contrast of 3 points.", "Between 0.5 and 5 eV, a small sphere of it in water absorbs with its most prominent peak at 3.62 eV, where its cross-section for each volume is 50 μm² per μm³ and ε is −0.88 + 5.6i for the polarisation that absorbs most. The sphere's plasmon needs ε₁ near −3.5 and a small ε₂.", "From 5.44 eV to 5.83 eV, ε₁ is negative for one polarisation and positive for another, and that is the widest of several such stretches. But to count as hyperbolic it has to be larger in size than ε₂ in both, and no such range is 0.05 eV wide. Within that stretch it comes nearest at 5.59 eV, where ε is −0.82 + 9.5i across c and 0.71 + 8.1i along c."]}, "run_times": {"this_property": ["r²SCAN single point with independent-particle optics (8 atoms, 2,304 k-points, 1,152-point k-mesh for the optics, 101 bands, k·p interpolation between the k-points, spin-polarised): 52 s on 16 vCPUs (AMD EPYC)."]}}